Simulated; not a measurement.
{"defect": "a dangling bond on O, backed by two Hf", "passivant": "H", "place": "1.0 Å into the amorphous HfO₂ from interface 2, monolayer WSe₂ over amorphous HfO₂", "stack": "amorphous HfO₂ on monolayer WSe₂", "series": ["one dangling bond's passivants (at H208, a dangling bond on O, backed by two Hf) in a stack of amorphous HfO₂ on monolayer WSe₂, by the passivant", "H on the dangling bonds in a stack of amorphous HfO₂ on monolayer WSe₂"], "model": "The clean cell has 210 atoms and is 13.2 × 11.4 Å in the plane. It repeats 6 Å of monolayer WSe₂ and 14 Å of amorphous HfO₂, with no vacuum. The periodic stack alternates unstrained monolayer WSe₂ with amorphous HfO₂, whose outermost O atoms are 12 Å apart, across van der Waals gaps. Two Se atoms have weak bonds, of 3.2 and 3.3 Å, to exposed Hf. The oxide's faces have 2.7 hydroxyl groups per nm². The oxide was melted and quenched alone, between flat walls, on the learned potential NEP89, and then annealed on the learned potential PET-MAD, while a restraint kept the film from polarising along the normal. This one was chosen from 8 that r²SCAN+rVV10 relaxed, by their energies, gaps, built-in fields and odd coordinations. r²SCAN+rVV10 aged it by keeping whichever of 126 local disturbances lowered it, and relaxed its atoms and its period. It is one model of many possible local structures.", "method": "Plane-wave PAW DFT in our DFT code, with waves that fade out about a cutoff of 510 eV and end at 561, the one k-point (¼, ¼, ¼) and 0.01 eV of Gaussian smearing. The meta-GGA r²SCAN and the screened hybrid HSE06 each relaxed all the atoms, at a fixed lattice. In this stack r²SCAN has rVV10 and HSE06 has D3(BJ), and the others have no dispersion. In the model that corrects for periodic images, the sheet has its bulk crystal's permittivities over one layer's spacing, and a further 0.6 Å of vacuum, with smoothed edges, parts it from the insulator on each side. That width was fitted to the far atoms' potentials in 58 charged states of such stacks with glasses, and in five with h-BN. The learned potential PET-MAD, which knows no charge, relaxed 10 starts of the bare defect and 13 with the passivant, and proposed their forms. Rough neutral single points, and then the relaxed states' orbitals, suggested which charges could be stable with the Fermi level between about -1.6 and 3.3 eV on HSE06's scale below. No charge past ±4 was tried, nor past ±2 in a cell that differs from the clean one only by an O atom or an added H. r²SCAN relaxed the likeliest forms, and any that were built by rule, with the charge 0 or −1 when bare and 0 with the passivant. In each charge that the passivated one held, it also relaxed any new form among the lowest two that another learned potential found from those forms and 32 or more distortions. For the bare neutral, HSE06 also had three starts with the O pushed 0.45 Å aside. HSE06 relaxed the lowest of them, and further starts. Each charge's lowest state was then solved again with a free spin and a search for lower electronic states. A charge counts only if it stays at the defect, and its periodic images are removed by this study's own solution of Komsa and Pasquarello's model for layered dielectrics. The single points are only of the charges that HSE06 holds. So small a cell can't show a shallow level. A layer's band edges are calculated apart, in the same functional on a k-mesh, and lined up by the potential at its inner atoms. They are the bulk material's, and lack a thin layer's confinement, though a monolayer's are those of the lone sheet. A crystal's have r²SCAN's shift from spin–orbit coupling, which nothing else has, and a glass's lie in the tails of its bands. No energy has vibrations or temperature.", "known_errors": "Against 10 measured activation energies of H₂'s reaction with dangling bonds and of the H's loss, with zero-point terms, HSE06 was 0.35 eV off on average (16% of their size). That missed our marks, but beat predicting no change between like cases. The others' mean misses were: HISS 0.36 eV (17%), r²SCAN 0.39 eV (18%). At the Si and Ge of a channel, its barriers counted from H₂ in the gas were on average 0.33 eV too low (21%), and its energies to free an H atom 0.48 eV too high (18%). Some of the measured barriers count from H₂ dissolved in the oxide, which could move that first error by 0.1 eV (6%) either way. Those are all in Si, SiGe, SiC or SiO₂, and no other material's, passivant's or step's energy was checked. r²SCAN's anharmonic X–H stretches were on average 2.6% from 12 measured ones, some of them on free surfaces. That failed our check, as it did no better between like cases than predicting no change. Against 10 measured levels of dangling bonds at Si and SiC under SiO₂, HSE06 was 0.58 eV off on average (28% of the gap). That failed our check, as it did no better between like cases than predicting no change. On Si its +1/0 levels were on average 0.31 eV too low (28%), and its 0/−1 levels 0.13 eV too high (12%). On SiC those of a C adatom over a second-layer C, which may not be the measured centre, were 2.01 eV too high (62%). Against 46 measured levels of main-group defects in bulk crystals, placed in the middle of such stacks' channels, HSE06 gave a value for 43, and was 0.13 eV off on average (7% of the gap). That missed our marks, but beat predicting no change between like cases. Against 24 measured levels of transition metals placed likewise, HSE06 was 0.18 eV off on average (13% of the gap). That passed our check. Against 9 measured levels in insulators, which are less surely assigned, HSE06 gave a value for 7, and was 0.54 eV off on average (8% of the insulator's calculated gap), mostly too low. That missed our marks, but beat predicting no change between like cases. Against 36 measured valence offsets at insulators, HSE06 was 0.73 eV off on average (36% of their size), mostly too low. That missed our marks, but beat predicting no change between like cases. HSE06's isotropic hyperfine couplings were a median of 22% from 9 measured ones. That missed our marks, but beat predicting no change between like cases. A 4×4 k-mesh moved r²SCAN's formation energies of seven defects by up to 0.03 eV (about 1%) in a stack on Si that is 12 Å wide, and a Si vacancy's by 0.18 eV (about 5%) in one of 11 Å. The search for forms had one round unless the method says two, and it can miss a lower one, above all in a glass. After one round, a harder search put some charge over 0.1 eV lower in r²SCAN in 18 of 70 random defects, by 0.55 eV on average (19% of those formation energies) and up to 1.3. After two, a third round did so in 8 of 50 others, by 0.47 eV on average (23% of those formation energies) and up to 1.0. A state with fewer than two unpaired electrons had our DFT code's light search for lower electronic states, and its standard one lowered none of 180 such states. In 139 defects, VASP's r²SCAN levels on the same structures differed by 0.02 eV on average (0.8% of the first layer's HSE06 gap). In 73 cases drawn at random, a wider search from another seed found a passivated form over 0.1 eV lower in r²SCAN for 21, by up to 3.44 eV (74% of its binding energy). In 69 cases, VASP's r²SCAN binding energy on the same structures differed by 0.03 eV on average (0.5%).", "notes": ["The passivated site is the clean stack's own, which was built round this H.", "In each charge the search preferred forms in which the passivant stays as a cap on that atom. One with other bonds can be lower.", "The lone interstitial: In HSE06's charge +1 it brings the new bond O151–H211. In HSE06's charge −1 it brings the new bonds Hf71–H211, Hf72–H211 and Hf73–H211.", "Bare: None of the other charges that were tried gave HSE06 a deep level in that range. This cell can't show a shallow level.", "Bare: The defect may have further levels in its own layer's wider gap, since a charge whose orbital lies in the bands of monolayer WSe₂ can't be kept on it here.", "With the passivant: No other charge was run, as no form had an orbital at the defect that could take one in that range. This cell can't show a shallow level.", "With the passivant: The defect may have further levels in its own layer's wider gap, since a charge whose orbital lies in the bands of monolayer WSe₂ can't be kept on it here."], "conventions": "Edges, levels and orbitals count from each functional's own valence edge of monolayer WSe₂, where that layer comes nearest to the bare defect, though a lone interstitial inside that layer counts from the edge at its own place. A built-in field makes that edge vary with depth, which moves any energy that changes the charge. A binding energy is what it takes to remove the passivant, and a reaction energy is negative where passivation gives energy off. An energy at an edge or at mid-gap has the Fermi level there in monolayer WSe₂, and each defect in its lowest held charge. Atoms keep their numbers in the clean stack, added ones follow those, and z runs across the layers. Each near atom is at its periodic image nearest the defect, so a bond may cross the cell's edge. An IAO charge is an atom's charge in our DFT code's intrinsic atomic orbitals.", "band_edges_eV": {"HSE06": {"monolayer WSe₂": {"valence": 0.0, "conduction": 1.75}, "amorphous HfO₂": {"valence": -2.29, "conduction": 3.27}}, "HISS": {"monolayer WSe₂": {"valence": 0.0, "conduction": 1.82}, "amorphous HfO₂": {"valence": -2.81, "conduction": 3.55}}, "TASK": {"monolayer WSe₂": {"valence": 0.0, "conduction": 1.49}, "amorphous HfO₂": {"valence": -1.83, "conduction": 3.48}}, "r²SCAN": {"monolayer WSe₂": {"valence": 0.0, "conduction": 1.41}, "amorphous HfO₂": {"valence": -1.78, "conduction": 2.64}}}, "binding_energy_eV": {"against a free H atom": {"at the valence edge": {"HSE06": 4.05, "HISS": 4.12, "r²SCAN": 3.74}, "at mid-gap": {"HSE06": 3.18, "HISS": 3.21, "r²SCAN": 3.04}, "at the conduction edge": {"HSE06": 2.3, "HISS": 2.3, "r²SCAN": 2.33}}, "against interstitial H, as found at one place 5.3 Å into the amorphous HfO₂": {"at the valence edge, where HSE06 gives that the charge +1": {"HSE06": 1.02, "r²SCAN": 1.01}, "at mid-gap, where HSE06 gives that the charge +1": {"HSE06": 1.02, "r²SCAN": 1.01}, "at the conduction edge, where HSE06 gives that the charge −1": {"HSE06": 0.59, "r²SCAN": 0.77}}}, "reaction_energy_at_mid-gap_eV": {"exchanging atoms with H₂ molecules": {"HSE06": -0.91, "HISS": -0.95, "r²SCAN": -0.7}}, "effect on the gap of monolayer WSe₂": {"bare, it has the charge −1 across the gap, as a fixed charge or an ionised acceptor; with the passivant, it is neutral across the gap": ["HSE06", "HISS", "r²SCAN"]}, "lowest_held_charges_as_the_Fermi_level_rises_through_that_gap": {"bare": {"HSE06": ["−1"], "HISS": ["−1"], "TASK": ["−1"], "r²SCAN": ["−1"]}, "passivated": {"HSE06": ["0"], "HISS": ["0"], "r²SCAN": ["0"]}}, "charge_transition_levels_eV": {"bare": "No deep level was found.", "passivated": "No deep level was found."}, "agreement_of_the_functionals": {"spread_of_the_binding_energy_at_mid-gap": "0.17 eV, or 5% of HSE06's binding energy", "all_give_the_reaction_with_the_elements_one_sign": true, "all_give_one_effect_on_the_gap": true}, "bare_at_mid-gap_in_HSE06": [{"charge": "−1", "net_spin_moment_mu_B": 0, "atoms": [{"atom": "O146", "bonds_angstrom": {"Hf56": 1.929, "Hf85": 1.98}, "bond_angles_degrees": [125.5], "iao_charge": -0.75, "iao_charge_in_the_clean_stack": -0.77}], "largest_move_of_a_host_atom_angstrom": {"within 5 Å": 0.34, "beyond": 0.11}, "included_correction_for_periodic_images_eV": 0.06}], "passivated_in_HSE06": [{"charge": "0", "net_spin_moment_mu_B": 0, "atoms": [{"atom": "O146", "bonds_angstrom": {"H208": 0.974, "Hf56": 2.084, "Hf85": 2.174}, "bond_angles_degrees": [97.9, 107.9, 120.6], "iao_charge": -0.77, "iao_charge_in_the_clean_stack": -0.77}, {"atom": "H208", "bonds_angstrom": {"O146": 0.974}, "iao_charge": 0.4, "iao_charge_in_the_clean_stack": 0.4}], "distances_across_the_defect_angstrom": {"O146–H208": 0.97}, "largest_move_of_a_host_atom_angstrom": {"within 5 Å": 0.01, "beyond": 0.01}, "included_correction_for_periodic_images_eV": 0.0, "near_atoms_angstrom": {"O146": [0.46, -0.16, -0.05], "H208": [-0.46, 0.16, 0.05], "Hf56": [1.57, 1.36, -0.95], "Hf85": [0.04, -2.0, -1.11], "O100": [-1.75, -1.35, -0.83], "O196": [-0.2, 1.47, -2.09], "O119": [-2.38, 1.5, -0.32], "O149": [0.44, 2.96, -0.24], "Se11": [0.48, -1.62, 2.55], "Se14": [-1.15, 1.27, 2.55], "O147": [1.06, -1.16, -2.67], "O160": [2.05, -2.54, -0.53], "O124": [3.28, 0.02, -1.15], "Hf95": [-1.48, 2.89, -1.36], "Se25": [2.12, 1.27, 2.51], "O129": [2.03, 1.97, -2.77], "O154": [3.29, 2.37, -0.27], "Hf50": [3.02, -1.73, -2.11], "Se5": [-2.78, -1.6, 2.53]}}], "hydrogen's_vibrations_in_r²SCAN": {"charge": "0", "stretches_with_only_that_bond's_atoms_moving_per_cm": [{"bond": "O146–H208", "length_angstrom": 0.979, "with_H": {"harmonic": 3524, "anharmonic_fundamental": 3317}, "with_D": {"harmonic": 2566, "anharmonic_fundamental": 2456}}], "harmonic_modes_of_its_H_with_all_other_atoms_held_per_cm": [654, 949, 3426], "their_zero_point_energy_eV": {"H": 0.312, "D": 0.221}}, "higher_forms_with_the_passivant": {"charge 0": {"r²SCAN": [{"eV_higher": 0.25, "net_spin_moment_mu_B": 0}]}}, "run_times": ["r²SCAN relaxation in our DFT code, 31 runs (209 to 211 atoms): 117 to 1,973 s each on 16 vCPUs (AMD EPYC, AMD EPYC 9755, Intel Xeon, Intel Xeon 6975P-C).", "search of the defect's forms with the learned potential PET-MAD, 4 runs (209 to 211 atoms): 166 to 342 s each on 16 vCPUs (AMD EPYC).", "r²SCAN single point with a search for lower states in our DFT code, 6 runs (209 to 211 atoms): 213 to 1,013 s each on 32 vCPUs (AMD EPYC, AMD EPYC 9755, Intel Xeon).", "r²SCAN rough single points on the proposed forms in our DFT code, 7 runs (209 to 211 atoms): 121 to 481 s each on 16 vCPUs (Intel Xeon, Intel Xeon 6975P-C, Intel Xeon Platinum 8259CL, Intel Xeon Platinum 8488C).", "HSE06 relaxation in our DFT code (210 atoms): 37 s on one H200.", "HSE06 single point with a search for lower states in our DFT code (210 atoms): 66 s on one H200.", "HSE06 relaxation in our DFT code, 8 runs (209 to 211 atoms): 468 to 2,644 s each on 32 vCPUs (AMD EPYC, Intel Xeon).", "HSE06 single point with a search for lower states in our DFT code (209 atoms): 66 s on one H100.", "HSE06 relaxation in our DFT code, 3 runs (209 atoms): 70 to 173 s each on one H100.", "HISS single point with a search for lower states in our DFT code, 2 runs (209 to 210 atoms): 90 to 92 s each on one H100.", "HISS single point with a search for lower states in our DFT code (210 atoms): 122 s on one H200.", "TASK single point with a search for lower states in our DFT code (209 atoms): 31 s on one H100.", "TASK single point with a search for lower states in our DFT code (210 atoms): 364 s on 32 vCPUs (AMD EPYC).", "relaxations with a learned potential, and not DFT, 7 runs (210 to 211 atoms): 7 to 16 s each on one shared H100.", "HSE06 single point with a search for lower states in our DFT code, 4 runs (210 to 211 atoms): 2,539 to 3,582 s each on 32 vCPUs (AMD EPYC 9755, Intel Xeon).", "r²SCAN displacements of hydrogen in our DFT code (210 atoms): 725 s on 16 vCPUs (AMD EPYC)."]}